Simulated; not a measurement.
{"formula": "BiCuMo2O8", "space_group": "P1", "property": "refractive index and optical absorption", "method": {"name": "r²SCAN with spin–orbit coupling, by independent particles, with the shift that would give HSE06's gap without the coupling, and without excitons, local fields or phonons", "program": "dft", "known_error": "In our tests it missed 15 measured gaps of compounds of Tl, Pb or Bi by 0.4 eV on average, mostly too low, and eight refractive indices were 4% too high."}, "notes": ["Each transition is smeared by 0.1 eV, which limits how well an onset is placed.", "The onsets share the error of HSE06's gap. In our tests on nine compounds of Cu with an early transition metal, HSE06 was usually too wide, by 0.3 eV on average, and in two such oxides of Ag it was within 0.25.", "The remaining notes are on the crystal's structure and ground state.", "r²SCAN binds monovalent Cu in oxides too weakly against divalent Cu and the metal, by about 0.1 eV for each Cu atom in our test against measurement. So it makes Cu₂O unstable against CuO and Cu, though the real one is stable.", "r²SCAN puts Cu's and Ag's filled d levels too high, so such a compound's gap is typically 0.8 to 1.5 eV too narrow, and can close."], "caution": "Some of these results are doubtful; see the notes after them.", "structure": {"cell": {"a": 4.985, "b": 6.056, "c": 6.143, "alpha": 110.06, "beta": 92.56, "gamma": 112.6}, "sites": [["Bi", "1a", 0, 0, 0], ["Cu", "1a", 0.4731, 0.9831, 0.4766], ["Mo", "1a", 0.2372, 0.4673, 0.6696], ["Mo", "1a", 0.7626, 0.5329, 0.3332], ["O", "1a", -0.0066, 0.2525, 0.7798], ["O", "1a", 0.0201, 0.753, 0.2311], ["O", "1a", 0.0374, 0.6939, 0.6668], ["O", "1a", 0.4496, 0.2918, 0.5222], ["O", "1a", 0.4982, 0.7246, 0.9261], ["O", "1a", 0.5091, 0.2792, 0.0737], ["O", "1a", 0.5495, 0.7091, 0.4764], ["O", "1a", 0.961, 0.3069, 0.3402]], "relaxed_in": "r²SCAN", "starting_structure": "a calculated one from the Alexandria database"}, "values": {"refractive_index_at_long_wavelengths": 2.68, "electronic_permittivity": 7.19, "refractive_index_at_589_nm": 3.19, "refractive_index_at_589_nm_by_polarisation": {"at 11° from c": 2.57, "nearly perpendicular to the bc plane": 3.3, "at 31° from b": 3.62}, "birefringence_at_long_wavelengths": 0.564, "birefringence_at_589_nm": 1.059, "abbe_number": null, "onset_of_direct_absorption_at_1_per_μm_eV": 1.83, "onset_above_band_gap_eV": 0.13, "onset_of_direct_absorption_at_10_per_μm_eV": 2.05, "direct_absorption_at_589_nm_per_μm": 13, "efficiency_of_an_ideal_solar_cell_0.5_μm_thick_by_direct_absorption_percent": 24.4}, "ground_state": {"method": "r²SCAN", "program": "dft", "energy_above_hull_meV_per_atom": 14, "magnetic_order": "none"}, "notes_on_the_results": {"notes": ["Every transition is moved up by 0.85 eV, which without the coupling would make the least direct gap 1.99 eV, as in HSE06. The coupling narrows r²SCAN's least direct gap by 0.20 eV, to 0.94 eV, which the shift makes 1.79 eV. It narrows r²SCAN's band gap by 0.10 eV, and the same change turns the 1.80 eV in HSE06 into 1.70 eV.", "Some polarisation reaches 1 per μm at 1.81 eV, and at 1.93 eV all of them do, a spread of 0.12 eV. The first polarisation lies nearly perpendicular to the ac plane and the last at 16° from c, 87° apart.", "Up to 9 eV, the mean ε₂, smoothed, has peaks of 3.1 at 2.1 eV, 6.8 at 2.7 eV and 7.0 at 5.4 eV.", "Light of 589 nm lies above the direct gap, so the index there is the real part of a complex one, which we haven't tested and which can change fast with the wavelength. The mean index rises by 0.2180 from 656 to 486 nm, for an Abbe number of 10.0, which doesn't count, since the crystal absorbs at or near those wavelengths.", "Sunlight (AM1.5G) offers 22.4 mA/cm² above the band gap of 1.70 eV, of which a film 500 nm thick on a mirror, with no reflection at its front, absorbs 18.9 by direct transitions. With only the radiative loss of a perfect absorber with that gap, a film's efficiency would be 24.4%.", "Without the coupling, by the same functional and shift, absorption would reach 1 per μm at 2.01 eV, which is 0.21 eV above its band gap of 1.80 eV; the spread between polarisations would be 0.09 eV; at 589 nm the absorption would be 4.1 per μm and the index 3.29; a film's efficiency would be 19.7%."]}, "run_times": {"this_property": ["r²SCAN single point (12 atoms, 64 k-points): 18 s on 4 vCPUs (AMD EPYC).", "HSE06 single point with band energies (12 atoms, 120 k-points, bands at 10 k-points): 54 s on 16 vCPUs (AMD EPYC).", "r²SCAN+SOC single point with band energies (12 atoms, 120 k-points, with a search for the band edges over many further k-points): 34 s on 16 vCPUs (AMD EPYC).", "r²SCAN+SOC single point with independent-particle optics (12 atoms, 210 k-points, 1,680-point k-mesh for the optics, 90 empty bands): 18 min on 32 vCPUs (AMD EPYC).", "r²SCAN single point with independent-particle optics, 2 runs (12 atoms, 210 k-points, 45 empty bands): 2.7 min and 3.8 min (1,680-point k-mesh for the optics) on 16 vCPUs (AMD EPYC).", "Together these used 12 vCPU-hours."]}}